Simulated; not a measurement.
{"material": "amorphous As₂₉Ga₁₈S₅₃", "nominal_atomic_percent": {"As": 29.0, "Ga": 18.0, "S": 53.0}, "how_its_cells_were_made": "A learned potential (a NEP) cooled 6 melts of about 100 atoms (starting temperature 1200 K) at 0.7 K/ps, under 0.3 GPa, and another, PET-MAD, annealed them. VASP, in r²SCAN+rVV10 without spin, then relaxed each glass's atoms and volume at 0 K. The melts were cooled under a load, which was chosen to bring six trial glasses near their measured densities. So fast a quench leaves more disorder than a real glass has, and the composition may really crystallise or unmix.", "cells": 6, "density": {"method": "The volume that VASP's r²SCAN+rVV10 gave after the learned potential's quench.", "known_error": "It was about 4% under the measured density in 32 chalcogenide glasses and films.", "g_per_cm3": 3.45}, "thermal_conductivity": {"method": "Calculated by the harmonic theory of Allen and Feldman, in r²SCAN+rVV10 without spin, by our plane-wave PAW DFT code. That relaxed each cell's atoms again at its volume, to 0.003 eV/Å, and found its force constants by perturbation theory, at 420 eV and Γ. They were interpolated to 4×4×4 wavevectors, with the long-ranged forces of the Born charges. Those forces are left out in cells 1, 3, 4, 5 and 6, where the filled and empty levels at that k-point, which may be a defect's, lie within 0.5 eV, and the levels there are smeared by 0.05 eV. A mode's diffusivity sums its couplings to the others by the heat flux, and we gave that sum's delta function a Gaussian's standard deviation of 0.55 to 0.57 meV, which is four spacings of the lower half of the modes. The modes have Bose–Einstein statistics, and the structure is frozen at every temperature. Anharmonicity, the long free paths of sound waves, any electrons' heat and a film's interfaces are left out.", "known_error": "It usually reads low, and it failed its check on changes. For about 35 chalcogenide glasses and films at room temperature, it gave a median of about 0.75 of the measured value, and 0.6 to 1.15 for eight in ten. Most bulk selenides read about 0.7, as did Ge₂Sb₂Te₅, the best-measured film, while one laboratory's films and two Te-rich glasses mostly read high. It followed the changes among bulk Ge–Ga–Se glasses, but among like tellurides it did worse than assuming none. Other temperatures are unchecked, and many such glasses soften or crystallise below 600 K.", "numerical_tests": "In tests on about ten chalcogenide cells, another k-point moved the value at 300 K by up to 4%, and the recommended 500 eV by about 1% at most. Leaving out the Born charges' forces lowered it by 2 to 6%. VASP's force constants, with our own sum, gave 7% more in one cell. Twice the atoms moved GeSe₂'s by −1 ± 3%.", "at_300_k_w_per_m_k": 0.226, "its_standard_error_over_the_cells": 0.006, "by_cell_at_300_k_w_per_m_k": {"1": 0.225, "2": 0.251, "3": 0.218, "4": 0.223, "5": 0.209, "6": 0.23}, "thermal_diffusivity_at_300_k_mm2_per_s": 0.148, "by_temperature_w_per_m_k": {"100 K": 0.187, "150 K": 0.207, "200 K": 0.217, "250 K": 0.222, "300 K": 0.226, "400 K": 0.229, "500 K": 0.231, "600 K": 0.232}}, "minimum_thermal_conductivity": {"method": "Cahill and Pohl's formula, for comparison, with the speeds of sound from Voigt's averages of VASP's r²SCAN+rVV10 elastic constants. For those a learned potential proposed how the ions follow a strain.", "known_error": "It reads high. For about 35 chalcogenides, the value at 300 K was a median 1.3 times the measured one, and 1.1 to 2.1 for eight in ten. Such cells' Young's moduli average about 14% under the measured ones, so the speeds are probably a little low.", "longitudinal_and_transverse_speeds_km_per_s": [3.18, 1.75], "at_300_k_w_per_m_k": 0.43, "at_high_temperature_w_per_m_k": 0.44}, "thermodynamics": {"method": "Our harmonic sums over the same r²SCAN+rVV10 modes of our DFT code, at constant volume.", "known_error": "They weren't checked against measurements. They leave out anharmonicity, expansion, the glass transition and the configurational entropy.", "heat_capacity_j_per_g_k": {"100 K": 0.268, "150 K": 0.348, "200 K": 0.395, "250 K": 0.423, "300 K": 0.44, "400 K": 0.459, "500 K": 0.469, "600 K": 0.474}, "vibrational_entropy_at_300_k_j_per_k_and_mole_of_atoms": 32.7, "zero_point_energy_mev_per_atom": 37.8}, "vibrations": {"method": "Our sums over the same harmonic r²SCAN+rVV10 modes and Allen–Feldman diffusivities of our DFT code, with the cells pooled. A participation ratio is 1 where all atoms share a mode's energy equally.", "known_error": "They weren't checked against measurements. In four cells of various glasses, VASP's wavenumbers agreed within about 5 cm⁻¹ (root mean square). So small a cell describes the lowest band poorly, and overstates a localised mode's participation ratio.", "columns": ["per cent of the modes", "their mean diffusivity in mm²/s", "per cent of the conductivity at 300 K", "their mean participation ratio at Γ", "per cent of the infrared intensity at Γ, by the Born charges of cell 2"], "by_wavenumber_per_cm": {"0 to 50": [7.8, 0.478, 27.6, 0.42, 1.1], "50 to 100": [18.4, 0.269, 36.4, 0.45, 3.3], "100 to 150": [18.6, 0.151, 20.3, 0.4, 5.5], "150 to 200": [9.9, 0.066, 4.6, 0.25, 3.5], "200 to 250": [7.7, 0.018, 0.9, 0.08, 9.5], "250 to 300": [7.1, 0.028, 1.3, 0.09, 16.0], "300 to 350": [13.5, 0.059, 4.8, 0.19, 35.6], "350 to 400": [13.9, 0.048, 3.8, 0.17, 22.1], "400 to 450": [3.2, 0.017, 0.3, 0.07, 3.4]}}, "run_times": ["r²SCAN+rVV10 relaxation, perturbation theory and Allen–Feldman sums in our DFT code, 5 runs (98 to 102 atoms): 673 to 2,189 s each on 16 vCPUs (AMD EPYC).", "r²SCAN+rVV10 relaxation, perturbation theory with a field and Allen–Feldman sums in our DFT code (102 atoms): 2,393 s on 16 vCPUs (AMD EPYC)."]}